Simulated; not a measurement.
{"material": "amorphous SiO₂/largely crystalline HfO₂ with an oxide layer of 75% P and 25% Pr", "family": "dipole layers between amorphous silica and largely crystalline hafnia", "design": {"dopant": "P", "codopant": "Pr", "share": 25}, "added_cations_1e14_per_cm2": {"P": 5.44, "Pr": 1.81}, "method": "Learned potentials made this structure. NEP89 quenched the two films, and PET-MAD relaxed them, and then, with every mass set to 25 u, melted the middle of the stack at 5000 K, held it at 3200 K for 4.5 ps, cooled it to 1400 K in 9 ps and then to 100 K, and relaxed it. r²SCAN in our DFT code at 500 eV (PAW, Γ point, dipole correction) then relaxed it for up to 12 steps, towards 0.12 eV/Å. Atoms tagged 0 stayed where the potentials put them, and those tagged 2 moved as one body. The undoped stacks' and crystalline oxides' values were calculated beforehand in our DFT code, with the same PAW files. A threshold shift is the vacuum step of a blank, which is the same stack with a layer of HfO₂, less this stack's. The learned potential is poor for open 4f shells, so it melted La in place of Pr, and only the DFT relaxation tells the two apart. There Pr is trivalent, with its 4f electrons held in the core, so their levels are left out of the gap. In trials with P alone, no chain of bonds joined the silica to the hafnia in 3 of 16 cells. The shift of such a cell is that of two separate faces with the oxide between them, and not of a bonded gate stack.", "check_against_measurements": "This method missed its check: for six elements, differences between mean shifts were 0.32 V off, where 0.25 was allowed and predicting no change gives 0.44. That supports a large change's direction, and not its size. The other quantities are unchecked. No measured shift was compared for P. No measured shift was compared for Pr.", "limits": "There is no silicon channel, gate metal or fixed charge, and the layer was put at the interface by hand. The potentials have no explicit long-range electrostatics. PET-MAD's energies favour large dipoles more than r²SCAN's do, so it probably exaggerates differences between layers. The slab's free faces can set its gap. The melt's height is fixed by an assumed volume for each oxide, which the added thickness mostly repeats.", "note": "This is one small glass. Its step scatters from glass to glass by 0.6 to 1.2 V, depending on the layer, so only the mean of many is a prediction. A state's shares are as our DFT code divides it among the atoms, and another division would give other shares.", "caution": "Some of these results are doubtful; see the notes after them.", "zero_of_the_shifts": "The blank only adds HfO₂ to HfO₂, which should shift nothing, yet its vacuum step lies 0.26 ± 0.05 V from that of the stack with no layer, for an unknown cause. So the zero of these shifts is unsure by about that much, and those from the blank were mostly more negative than the measured ones.", "threshold_shift_of_all_cells_V": {"mean": -0.481, "standard_error": 0.098, "cells": 127, "mean_from_the_stack_with_no_layer": -0.208}, "r2SCAN": {"vacuum_step_hafnia_less_silica_eV": -0.66, "slab_gap_eV": 4.074, "highest_filled_state_shares": {"Si": 0.0, "O": 0.93, "Hf": 0.07, "Pr": 0.0, "P": 0.0}, "lowest_empty_state_shares": {"Si": 0.0, "O": 0.43, "Hf": 0.55, "Pr": 0.0, "P": 0.02}, "threshold_shift_V": 0.039, "largest_force_left_eV_per_angstrom": 0.064, "dopants": {"P": {"effective_coordination_number": 3.92, "oxygen_bond_angstrom": 1.542, "share_of_its_oxygens_on_Si": 0.22, "share_of_its_oxygens_on_Hf": 0.52}, "Pr": {"effective_coordination_number": 4.46, "oxygen_bond_angstrom": 2.382, "share_of_its_oxygens_on_Si": 0.4, "share_of_its_oxygens_on_Hf": 0.2}}, "Si_O_Si_bridges": 43, "oxygens_on_one_Si": 10, "O_O_bonds": 0}, "structure_from_the_learned_potentials": {"cell_angstrom": [10.5, 10.5, 31.0], "elements": "Si O O Si Si O O O O Si O O O Si O Si O Si O O O O Si O Si Si Si Si O O Si O O O Si Si Si Si O O O O Si O O O Si O O O O O O O O Si O O O O O O O O O Si O Si O Si O Si O O O Hf O O Hf O Hf Hf Hf O O Hf Hf O Hf O O O Hf O Hf O O O O O Hf Hf O O Hf O Hf O O O O O O Hf Hf O O Hf O O O O O Hf O Hf O O O Hf O Hf O O O Hf Hf O O Hf O O O O Pr P O O O P O P O O O O O O P P O O O O O O O Pr P O", "tags": "01111010111010101101110001110011001101001000010100111111110111100010000121221121212121122221121111212221221111211112212212112222221221121211212111111111111111111111111111", "positions_angstrom": [[6.169, 8.598, 8.867], [8.974, 0.549, 10.044], [9.974, 3.04, 10.302], [8.985, 9.907, 11.157], [10.245, 7.159, 15.131], [3.147, 6.063, 7.108], [1.783, 7.666, 11.737], [7.966, 6.501, 6.365], [5.383, 7.892, 10.115], [8.877, 4.559, 14.035], [1.326, 7.174, 15.52], [3.481, 0.656, 8.528], [9.975, 5.716, 14.405], [1.668, 5.991, 7.798], [4.083, 3.461, 12.081], [1.436, 3.488, 6.499], [1.728, 9.65, 13.526], [2.828, 2.887, 12.993], [7.749, 8.847, 9.059], [3.405, 7.803, 13.884], [5.011, 1.004, 10.586], [10.106, 10.33, 12.199], [9.06, 3.06, 6.845], [9.16, 4.525, 7.489], [2.323, 1.757, 8.715], [0.019, 3.927, 11.573], [5.797, 6.445, 10.825], [1.64, 6.323, 10.833], [2.502, 4.258, 5.486], [5.231, 5.897, 5.708], [8.427, 7.528, 9.814], [3.044, 3.212, 14.538], [0.892, 1.212, 9.237], [1.892, 6.64, 9.278], [4.294, 0.503, 11.949], [2.91, 7.494, 15.445], [6.396, 6.218, 6.852], [0.156, 9.86, 13.624], [6.425, 4.864, 7.789], [9.197, 1.808, 7.878], [2.01, 4.596, 17.869], [5.918, 7.503, 7.708], [6.14, 3.351, 7.212], [2.119, 2.193, 7.163], [5.834, 2.175, 8.282], [3.069, 3.035, 9.631], [3.899, 4.96, 6.135], [3.765, 9.474, 11.85], [10.445, 3.09, 5.904], [4.702, 3.563, 6.463], [9.99, 8.496, 14.161], [3.055, 1.302, 12.575], [0.285, 5.47, 11.084], [1.326, 3.29, 12.35], [5.545, 6.542, 12.391], [3.799, 4.168, 10.655], [2.813, 5.325, 11.191], [9.342, 8.352, 10.867], [7.493, 2.953, 6.33], [5.097, 5.065, 10.184], [9.226, 4.05, 12.537], [7.419, 6.471, 10.504], [3.989, 6.401, 15.853], [9.209, 6.753, 8.696], [0.376, 6.528, 6.878], [5.028, 0.92, 8.946], [7.49, 9.974, 11.898], [9.854, 1.72, 9.36], [5.696, 10.062, 8.446], [9.309, 6.097, 7.248], [1.32, 4.409, 7.859], [2.677, 8.625, 12.69], [7.356, 10.099, 23.696], [7.414, 8.648, 19.749], [2.103, 2.363, 25.462], [5.607, 3.735, 23.987], [4.546, 5.429, 18.54], [0.324, 0.957, 19.524], [3.858, 6.318, 25.09], [0.303, 9.064, 20.299], [2.106, 3.733, 23.989], [5.681, 9.778, 20.007], [9.106, 8.985, 23.989], [4.06, 0.248, 20.708], [5.609, 5.173, 25.513], [0.288, 2.49, 21.267], [0.173, 7.295, 21.319], [7.355, 7.573, 23.505], [0.358, 6.32, 25.09], [0.353, 7.572, 23.505], [9.106, 7.614, 25.462], [5.578, 8.47, 21.787], [1.94, 10.198, 20.343], [5.608, 10.423, 25.512], [2.772, 4.738, 19.95], [2.28, 8.772, 21.819], [9.149, 6.19, 22.026], [4.744, 7.776, 19.439], [2.103, 7.613, 25.464], [7.001, 0.39, 20.961], [2.105, 8.984, 23.991], [7.358, 6.32, 25.089], [3.851, 7.572, 23.506], [8.581, 0.968, 16.115], [0.356, 1.07, 25.087], [0.356, 10.098, 23.699], [8.986, 10.087, 20.284], [4.147, 5.54, 21.176], [1.891, 1.205, 21.598], [0.404, 2.722, 17.369], [0.352, 2.321, 23.503], [9.275, 1.134, 21.499], [2.186, 3.665, 21.758], [8.496, 7.655, 18.137], [7.639, 7.212, 21.4], [9.106, 10.423, 25.513], [3.85, 2.321, 23.503], [7.449, 2.345, 21.409], [0.358, 4.849, 23.7], [2.107, 10.422, 25.513], [5.585, 3.07, 21.933], [5.604, 2.365, 25.458], [1.868, 6.514, 20.575], [3.8, 7.388, 21.425], [2.109, 5.172, 25.514], [3.857, 1.071, 25.087], [9.104, 2.365, 25.458], [3.857, 4.848, 23.699], [5.604, 7.614, 25.461], [9.107, 3.735, 23.987], [9.193, 9.569, 18.197], [7.357, 1.071, 25.086], [3.856, 10.097, 23.699], [6.495, 2.758, 19.617], [6.493, 6.96, 17.738], [5.606, 8.985, 23.988], [3.804, 2.184, 21.369], [7.352, 2.324, 23.502], [6.531, 6.093, 20.054], [10.047, 0.871, 17.632], [9.108, 5.173, 25.513], [8.948, 8.793, 21.869], [7.357, 4.85, 23.697], [9.354, 6.992, 19.727], [5.956, 6.801, 14.518], [2.593, 10.191, 17.02], [0.62, 3.834, 19.661], [8.29, 1.602, 18.561], [9.071, 3.534, 21.821], [8.955, 1.511, 14.781], [2.754, 9.827, 18.509], [6.912, 10.364, 13.285], [9.126, 3.023, 14.793], [7.421, 5.064, 14.369], [6.225, 2.629, 17.134], [10.29, 0.801, 14.405], [3.541, 2.919, 19.547], [1.082, 10.338, 16.731], [0.521, 4.104, 18.082], [5.567, 6.493, 18.908], [6.025, 0.518, 18.44], [3.138, 8.955, 16.225], [5.55, 0.533, 13.056], [9.972, 5.068, 17.7], [3.344, 0.948, 16.675], [7.837, 1.117, 13.724], [6.875, 9.24, 14.248], [3.834, 3.288, 16.727], [6.748, 1.908, 18.36], [9.182, 7.386, 16.303]]}, "structure_after_r2SCAN": {"cell_angstrom": [10.5, 10.5, 31.0], "elements": "Si O O Si Si O O O O Si O O O Si O Si O Si O O O O Si O Si Si Si Si O O Si O O O Si Si Si Si O O O O Si O O O Si O O O O O O O O Si O O O O O O O O O Si O Si O Si O Si O O O Hf O O Hf O Hf Hf Hf O O Hf Hf O Hf O O O Hf O Hf O O O O O Hf Hf O O Hf O Hf O O O O O O Hf Hf O O Hf O O O O O Hf O Hf O O O Hf O Hf O O O Hf Hf O O Hf O O O O Pr P O O O P O P O O O O O O P P O O O O O O O Pr P O", "tags": "01111010111010101101110001110011001101001000010100111111110111100010000121221121212121122221121111212221221111211112212212112222221221121211212111111111111111111111111111", "positions_angstrom": [[6.169, 8.598, 8.867], [9.019, 0.542, 10.094], [9.966, 3.057, 10.255], [8.993, 9.868, 11.177], [10.213, 6.947, 15.129], [3.147, 6.063, 7.108], [1.731, 7.64, 11.726], [7.966, 6.501, 6.365], [5.386, 7.874, 10.105], [8.836, 4.391, 14.026], [1.294, 6.914, 15.519], [3.481, 0.656, 8.528], [9.963, 5.53, 14.353], [1.668, 5.991, 7.798], [4.047, 3.421, 12.1], [1.436, 3.488, 6.499], [1.719, 9.568, 13.565], [2.797, 2.788, 12.984], [7.749, 8.847, 9.059], [3.344, 7.648, 13.857], [5.013, 0.944, 10.587], [10.064, 10.228, 12.29], [9.06, 3.06, 6.845], [9.16, 4.525, 7.489], [2.323, 1.757, 8.715], [0.006, 3.877, 11.571], [5.795, 6.422, 10.817], [1.623, 6.292, 10.832], [2.502, 4.258, 5.486], [5.231, 5.897, 5.708], [8.42, 7.521, 9.811], [2.985, 3.011, 14.546], [0.892, 1.212, 9.237], [1.892, 6.64, 9.278], [4.288, 0.41, 11.935], [2.868, 7.274, 15.405], [6.396, 6.218, 6.852], [0.141, 9.724, 13.697], [6.425, 4.864, 7.789], [9.197, 1.808, 7.878], [1.716, 4.048, 17.906], [5.918, 7.503, 7.708], [6.14, 3.351, 7.212], [2.119, 2.193, 7.163], [5.834, 2.175, 8.282], [3.077, 3.029, 9.623], [3.899, 4.96, 6.135], [3.753, 9.381, 11.865], [10.445, 3.09, 5.904], [4.702, 3.563, 6.463], [9.997, 8.337, 14.218], [3.038, 1.224, 12.507], [0.28, 5.426, 11.103], [1.312, 3.218, 12.32], [5.538, 6.512, 12.372], [3.794, 4.146, 10.678], [2.814, 5.315, 11.191], [9.362, 8.325, 10.845], [7.493, 2.953, 6.33], [5.097, 5.031, 10.192], [9.201, 3.9, 12.525], [7.414, 6.454, 10.48], [3.98, 6.21, 15.785], [9.209, 6.753, 8.696], [0.376, 6.528, 6.878], [5.028, 0.92, 8.946], [7.466, 9.878, 11.857], [9.854, 1.72, 9.36], [5.696, 10.062, 8.446], [9.309, 6.097, 7.248], [1.32, 4.409, 7.859], [2.651, 8.546, 12.704], [7.06, 9.438, 23.694], [7.153, 8.041, 19.713], [1.807, 1.702, 25.46], [5.311, 3.074, 23.985], [4.368, 4.815, 18.4], [0.073, 0.424, 19.534], [3.562, 5.657, 25.088], [0.033, 8.5, 20.317], [1.81, 3.072, 23.987], [5.397, 9.137, 19.999], [8.81, 8.324, 23.987], [3.81, -0.352, 20.73], [5.313, 4.512, 25.511], [-0.006, 1.865, 21.256], [-0.102, 6.713, 21.329], [7.059, 6.912, 23.503], [0.062, 5.659, 25.088], [0.058, 6.911, 23.503], [8.81, 6.953, 25.461], [5.298, 7.824, 21.768], [1.675, 9.608, 20.369], [5.312, 9.762, 25.51], [2.419, 4.113, 19.989], [2.005, 8.147, 21.818], [8.877, 5.554, 21.989], [4.487, 7.141, 19.383], [1.808, 6.952, 25.463], [6.711, -0.255, 20.966], [1.81, 8.323, 23.989], [7.062, 5.658, 25.087], [3.555, 6.911, 23.504], [8.427, 0.758, 16.099], [0.061, 0.409, 25.085], [0.06, 9.436, 23.697], [8.692, 9.463, 20.284], [3.869, 4.906, 21.119], [1.615, 0.596, 21.616], [0.048, 2.23, 17.396], [0.057, 1.66, 23.501], [8.988, 0.501, 21.499], [1.88, 3.049, 21.753], [8.308, 7.068, 18.11], [7.369, 6.572, 21.381], [8.81, 9.762, 25.511], [3.554, 1.66, 23.502], [7.156, 1.695, 21.415], [0.062, 4.188, 23.698], [1.811, 9.761, 25.511], [5.298, 2.454, 21.944], [5.308, 1.704, 25.456], [1.596, 5.922, 20.592], [3.52, 6.742, 21.416], [1.813, 4.51, 25.512], [3.561, 0.41, 25.086], [8.808, 1.704, 25.457], [3.561, 4.187, 23.697], [5.308, 6.953, 25.459], [8.811, 3.074, 23.985], [8.955, 9.014, 18.204], [7.061, 0.41, 25.084], [3.56, 9.436, 23.697], [6.156, 2.091, 19.643], [6.312, 6.39, 17.702], [5.31, 8.324, 23.986], [3.54, 1.571, 21.362], [7.056, 1.663, 23.5], [6.276, 5.474, 20.0], [9.782, 0.337, 17.666], [8.812, 4.512, 25.511], [8.663, 8.148, 21.867], [7.062, 4.189, 23.695], [9.11, 6.443, 19.728], [5.923, 6.651, 14.528], [2.369, 9.827, 17.059], [0.285, 3.3, 19.675], [7.994, 0.983, 18.6], [8.773, 2.891, 21.811], [8.904, 1.346, 14.818], [2.515, 9.363, 18.521], [6.889, 10.228, 13.256], [9.06, 2.856, 14.801], [7.388, 4.913, 14.359], [5.954, 2.023, 17.162], [10.258, 0.645, 14.509], [3.262, 2.342, 19.559], [0.858, 9.869, 16.735], [0.209, 3.596, 18.1], [5.346, 5.892, 18.838], [5.758, -0.129, 18.423], [3.058, 8.713, 16.211], [5.536, 0.426, 13.05], [9.707, 4.614, 17.711], [3.026, 0.651, 16.795], [7.834, 0.951, 13.706], [6.834, 9.073, 14.182], [3.672, 2.896, 16.8], [6.452, 1.272, 18.378], [9.112, 7.054, 16.283]]}, "notes_on_the_results": {"known_limit": "Where our DFT code holds a lanthanide's 4f shell in the core, it uses pslibrary's PAW files with an added f projector. That projector was set by agreement with VASP, so a repeat in VASP isn't wholly independent. "}, "run_times": ["melt and quench of 2 cells with the learned potential PET-MAD, 64 runs (170 atoms): 2,153 to 7,219 s each on 4 vCPUs (AMD EPYC, Intel Xeon).", "r²SCAN relaxation in our DFT code, 128 runs (170 atoms): 154 to 1,458 s each on 16 vCPUs (AMD EPYC, Intel Xeon).", "HSE06 single point in our DFT code, 4 runs (170 atoms): 589 to 889 s each on 16 vCPUs (AMD EPYC, Intel Xeon)."]}